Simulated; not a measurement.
{"formula": "Cr5Ta3N4", "space_group": "P4mm", "property": "plasma frequency and Fermi velocity", "method": {"name": "r²SCAN", "program": "The DFT code and BoltzTraP2 26.3.1", "known_error": "In our tests on 28 metals, its plasma frequencies missed the measured ones by 13% in the median and were mostly too high, most of all in the magnets Fe and FeSn, at 1.7 and 2.6 times the measured."}, "notes": ["BoltzTraP2 interpolated the bands from 972 irreducible k-points. The sums over the Fermi surface are at 300 K, without spin–orbit coupling. The plasma frequency is Drude's, unscreened. All electrons are taken to have one mean free path λ, which isn't calculated. Correlations that make electrons heavier are left out.", "These are the figures of the magnetic order that is given, and can change much with that order.", "The remaining notes are on the crystal's structure and ground state.", "r²SCAN can give a metal moments that are too large, or that the real one lacks, and can choose the wrong order.", "r²SCAN puts the magnetic metals Cr, Fe and Co too low in energy beside many of their compounds, so this crystal's energy above the hull may be too high."], "caution": "The crystal's structure or ground state is in some doubt; see the notes after the results.", "structure": {"cell": {"a": 2.997, "c": 14.641}, "sites": [["Cr", "1a", 0, 0, 0], ["Cr", "1a", 0, 0, 0.2088], ["Cr", "1a", 0, 0, 0.4938], ["Cr", "1b", 0.5, 0.5, 0.0894], ["Cr", "1b", 0.5, 0.5, 0.5822], ["Ta", "1a", 0, 0, 0.7], ["Ta", "1b", 0.5, 0.5, 0.3722], ["Ta", "1b", 0.5, 0.5, 0.8811], ["N", "1a", 0, 0, 0.3532], ["N", "1a", 0, 0, 0.8578], ["N", "1b", 0.5, 0.5, 0.2213], ["N", "1b", 0.5, 0.5, 0.7244]], "relaxed_in": "r²SCAN", "starting_structure": "a calculated one from the Materials Project"}, "values": {"plasma_frequency_eV": 4.21, "rms_fermi_velocity_1e5_m_per_s": 5.46, "resistivity_times_mean_free_path_1e-16_ohm_m2": 16.4, "lowest_plasma_frequency_eV": 0.35, "highest_plasma_frequency_eV": 5.15, "resistivity_times_mean_free_path_along_best_axis_1e-16_ohm_m2": 11.0, "resistivity_times_mean_free_path_along_worst_axis_1e-16_ohm_m2": null, "spin_polarisation_of_current_percent": -11}, "ground_state": {"method": "r²SCAN", "program": "dft", "energy_above_hull_meV_per_atom": 69, "magnetic_order": "ferrimagnetic", "kind_of_order_is_decided_in_this_method": false}, "notes_on_the_results": {"notes": ["The plasma frequency is 5.15 eV in the ab plane and 0.35 along c, with a root mean square of 4.21.", "The resistivity times λ is 11.0 × 10⁻¹⁶ Ω m² in the ab plane and 1500 along c, with a harmonic mean of 16.4. A product of over 999 isn't given as a value, since it is only rough, and the k-mesh's noise can make it far too low.", "The mean plasma frequency is 2.81 eV for the majority spin and 3.13 eV for the minority spin, which add in squares. In these sums the two spins have 0.11 and 0.14 states per eV and atom, with root-mean-square velocities of 5.57 and 5.37 × 10⁵ m/s. With one relaxation time, the current's spin polarisation is 11%, in favour of the minority spin.", "The remaining notes are on the crystal's structure and ground state.", "The magnetic order is undecided, since the lowest states are too close to rank with confidence."]}, "run_times": {"this_property": ["r²SCAN single point with band energies, 8 runs (12 atoms, 676 k-points, spin-polarised): from 27 s (bands at 156 k-points) to 56 s (bands at 390 k-points) on 16 vCPUs (AMD EPYC), summing to 5.8 min.", "BoltzTraP2, band interpolation and Boltzmann transport, 4 runs (12 atoms, 16 bands): from 6 s (77 irreducible k-points) to 14 s (972 irreducible k-points) on 4 vCPUs (Intel Xeon), summing to 35 s.", "Together these used 96 vCPU-minutes."]}}